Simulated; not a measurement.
{"formula": "Ca3SiO", "space_group": "Pnma", "property": "band gap", "method": {"name": "HSE06, without phonons or spin–orbit coupling, but for the values that name the coupling", "program": "dft"}, "structure": {"cell": {"a": 6.638, "b": 9.397, "c": 6.656}, "sites": [["Ca", "4c", -0.0017, 0.25, 0.0343], ["Ca", "8d", 0.2362, 0.5176, 0.2638], ["Si", "4c", 0.0056, 0.25, 0.5007], ["O", "4a", 0, 0, 0]], "relaxed_in": "r²SCAN", "starting_structure": "a measured one from the Crystallography Open Database"}, "values": {"band_gap_eV": 0.61, "gap_type": "direct", "valence_top_at": "Γ", "conduction_bottom_at": "Γ", "least_direct_gap_eV": 0.61, "band_gap_with_spin_orbit_eV": 0.6}, "measured": ["Measured: band gap 0.87 eV (powder, diffuse reflectance)."], "ground_state": {"method": "r²SCAN", "program": "dft", "energy_above_hull_meV_per_atom": 0, "band_gap_eV": 0.33, "magnetic_order": "none"}, "notes_on_the_results": {"notes": ["The gap with spin–orbit coupling is HSE06's, less the 0.01 eV that the coupling takes from the gap in r²SCAN on this structure."], "on_the_method": {"known_error": "In our tests on 27 semiconductors to which it gave under 1 eV, HSE06 missed the measured gap by 0.2 eV on average."}}, "run_times": {"this_property": ["HSE06 single point (20 atoms, 32 k-points): 71 s on 16 vCPUs (AMD EPYC).", "r²SCAN+SOC single point with band energies (20 atoms, 36 k-points, with a search for the band edges): 3.3 min on 16 vCPUs (AMD EPYC).", "Together these used 72 vCPU-minutes.", "Of these, the runs added for a study of the band edges with spin–orbit coupling used 53 vCPU-minutes."]}}